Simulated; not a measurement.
{"formula": "Na3BaSr2As2P", "space_group": "Amm2", "property": "relaxed structure and formation energy", "method": {"name": "r²SCAN+rVV10", "program": "dft"}, "notes": ["A learned potential took the relaxation's first steps, and DFT finished it. No distortion of lower symmetry was looked for, except any that an order of spins or orbitals brings, so the crystal may be unstable against one.", "The hull is built from a list of measured and predicted phases of these elements, in the same method. Most of those were relaxed by a learned potential and then loosely by DFT, which in a few left the potential's cell as it was.", "A label such as Na1 counts that element's sites, in the structure's order.", "Our list of phases has no other structure of this formula, so none was compared.", "The gap in r²SCAN+rVV10 is typically 20 to 30% too narrow, by our tests."], "structure": {"cell": {"a": 4.604, "b": 13.689, "c": 7.775}, "sites": [["Na", "2a", 0, 0, 0], ["Na", "4d", 0, 0.1199, 0.3557], ["Ba", "2b", 0.5, 0, 0.6521], ["Sr", "4e", 0.5, 0.2046, 0.0351], ["As", "4d", 0, 0.1716, 0.7412], ["P", "2b", 0.5, 0, 0.2296]], "relaxed_in": "r²SCAN+rVV10", "before_relaxation": {"source": "a calculated one from the Open Quantum Materials Database", "space_group": "Amm2", "cell": {"a": 4.624, "b": 13.803, "c": 7.854}, "sites": [["Na", "2a", 0, 0, 0], ["Na", "4d", 0, 0.1201, 0.3541], ["Ba", "2b", 0.5, 0, 0.648], ["Sr", "4e", 0.5, 0.2037, 0.0339], ["As", "4d", 0, 0.1718, 0.7397], ["P", "2b", 0.5, 0, 0.229]]}}, "values": {"formation_energy_eV_per_atom": -1.044, "energy_above_hull_meV_per_atom": 7, "cohesive_energy_eV_per_atom": 3.17, "band_gap_eV": 1.57, "gap_is_direct": true, "least_direct_gap_eV": 1.57, "density_g_per_cm3": 3.81, "volume_Å3_per_atom": 27.22, "magnetic_order": "none", "dimensions_of_bonding": 3, "is_polar": true, "nearest_neighbours_Å": {"Na–P": 2.91, "Na–As": 2.99, "Sr–P": 3.18, "Ba–P": 3.28}, "neighbours": {"Na1": "2 P at 2.91 Å and 2 As at 3.09 Å [NaP₂As₂ tetrahedron, angles 99 to 114°]", "Na2": "2 As at 2.99 and 3.08 Å and 2 P at 2.99 Å [NaAs₂P₂ tetrahedron, angles 94 to 116°]", "Ba": "1 P at 3.28 Å and 4 As at 3.36 Å [BaPAs₄ square pyramid]", "Sr": "1 P at 3.18 Å and 4 As at 3.28 Å [SrPAs₄ square pyramid]", "As": "3 Na (1 at 2.99, 1 at 3.08 and 1 at 3.09 Å), 4 Sr at 3.28 Å and 2 Ba at 3.36 Å [AsNa₃Sr₄Ba₂ tricapped trigonal prism]", "P": "6 Na (2 at 2.91 and 4 at 2.99 Å), 2 Sr at 3.18 Å and 1 Ba at 3.28 Å"}, "shortest_distances_of_other_pairs_Å": {"Na–Na": 3.22, "Na–Ba": 3.55, "Na–Sr": 3.59}, "lowest_mixture_of_other_formulas": [{"formula": "NaBaAs", "space_group": "P-62m", "share_of_atoms": 0.333, "formation_energy_eV_per_atom": -1.082, "structure_is_by_analogy": true}, {"formula": "NaSrAs", "space_group": "P-62m", "share_of_atoms": 0.333, "formation_energy_eV_per_atom": -1.074, "structure_is_from": "the Materials Project"}, {"formula": "NaSrP", "space_group": "P-62m", "share_of_atoms": 0.333, "formation_energy_eV_per_atom": -0.997, "structure_is_from": "the Materials Project"}], "energy_above_that_mixture_meV_per_atom": 7}, "notes_on_the_results": {"notes": ["Through its 2 As and 2 P, each Na shares edges with 2 Na, 2 Ba and 4 Sr, and corners with 10 Na (Na–P/As–Na 101 to 144°), 2 Ba and 4 Sr. Through its 4 As and 1 P, Ba shares edges with 6 Na, 2 Ba and 4 Sr, and corners with 6 Na and 10 Sr. Through its 4 As and 1 P, Sr shares edges with 6 Na, 2 Ba and 4 Sr, and corners with 6 Na, 5 Ba and 5 Sr (Sr–P/As–Sr 123 to 140°).", "The formation energy is relative to bcc Na, bcc Ba, fcc Sr (ferromagnetic in r²SCAN+rVV10, unlike the real metal; the moments lower that metal by about 8 meV per Sr atom), grey As and black P (measured enthalpies usually start from red P or else from white P, which lies higher).", "No moments survive from a start with parallel spins.", "The band gap is direct, at Γ."], "on_the_method": {"known_error": "On compounds with a large volume per atom in our tests, it missed measured formation enthalpies by 0.06 eV per atom and volumes by 1.7% on average. Its competing phases and elements may have used any of our builds. Put on one zero, their energies agreed within 0.13 meV per atom in nine of ten, but about one magnetic run in fifty ended in another state."}}, "run_times": {"relaxation_and_ground_state": ["The learned potential PET-MAD, first guess at the structure, which DFT may not use (9 atoms): 11 s on 4 vCPUs (AMD EPYC).", "r²SCAN+rVV10 single point, 2 runs (9 atoms): 17 s (45 k-points, spin-polarised) and 20 s (150 k-points) on 4 vCPUs (Intel Xeon).", "r²SCAN+rVV10 relaxation (9 atoms, 45 k-points, 5 steps): 21 s on 4 vCPUs (Intel Xeon).", "r²SCAN+rVV10 single point with band energies (9 atoms, 45 k-points, bands at 63 k-points): 5 s on 16 vCPUs (AMD EPYC).", "r²SCAN+rVV10 single point with band energies (9 atoms, 45 k-points, bands at 4 k-points): 10 s on 4 vCPUs (Intel Xeon).", "Together these used 6.6 vCPU-minutes."]}}